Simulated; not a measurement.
{"property": "binding energies and charge levels of a defect pair", "host": "In₀.₅Ga₀.₅As, with In and Ga in alternate (001) planes (the real alloy is mostly random)", "formula": "InGaAs2", "space_group": "P-4m2", "defect": "Be on a site of Ga next to a vacancy of As", "symbol": "Be_Ga–v_As", "method": "The defects' values and the gaps are calculated by DFT, and not measured. The main ones are the hybrid HSE06's, with r²SCAN's beside them where those were obtained. The program is the DFT code, a plane-wave PAW code, at 420 eV, with one mean-value k-point in each supercell. In every functional the cell is held at r²SCAN's lattice, and the host's sites and the distances between them are r²SCAN's. At each charge r²SCAN relaxed many starts in the small cell (sites, bonds made or broken, spins and random moves), and the best of those in the main cell. HSE06 then relaxed the best few at the charges that might be stable, with further starts where a carrier might settle on one atom. In the main cell the lowest states' energies add r²SCAN's change from that k-point to a 2×2×2 mesh. Charged cells have Kumagai and Oba's correction (Phys. Rev. B 89, 195205), by our own code, with the static permittivity. Band edges are the perfect crystal's in the same functional, a hybrid's from a coarse mesh plus r²SCAN's change to a fine one, and they aren't shifted to the measured gap. As a check of the size, r²SCAN's lowest structures were relaxed again in the large cell. There is no spin–orbit coupling, dispersion term or vibrational energy. Each run's spin is collinear and fixed. Open shells with no net spin were tried only on dangling bonds in a covalent crystal, or where some moments had turned over by themselves. Holes on separate anions were mostly tried only with parallel spins, so their net spin is undecided.", "known_error": "Against 60 measured levels of pairs, most of them in Si and none a deep one in an oxide, this method's HSE06 missed by 0.09 eV on average and by at most 0.42, so close levels or spins may be in the wrong order, and 14 of the 60 came out metastable or at or beyond a band's edge. Against 18 measured binding energies HSE06 missed by 0.21 eV on average and by at most 0.74, nearly always binding too strongly. Other functionals' values weren't checked against measurements. Levels in wide-gap oxides and nitrides are probably less sure, since they move with the share of exact exchange. The large cell moved about 95% of r²SCAN's levels and bindings by 0.09 eV or less, though it tends to move a layered host's further. Searching 61 defects again, with three times the random moves, found a lower state in HSE06 for 5 of them, by 0.2 to 0.5 eV, and at 7 of 183 stable charges.", "definitions": "The two parts are nearest neighbours of their kinds of site, and an interstitial lies beside its partner or on an atom beside it. A binding energy is the separate parts' energy less the pair's, so it's positive where they attract. At a fixed charge the parts share it in the cheapest way that their counted states allow, which may leave a hole (h⁺) or an electron (e⁻) to the crystal. At a given Fermi level each has its own stable charge, and electrons come and go at that level. A neutral defect is the lowest of its neutral state and its charged ones with their carriers given to the crystal, at the band's edge or self-trapped. Each charge has the lowest sites, shape and spin that were found for it, so a level may join states on unlike sites. Levels are thermodynamic. Stable charges, structures and unlabelled values are HSE06's. A level at or just beyond an edge is of a localised state, and may lie inside the real gap, above all where HSE06's is too narrow. Another functional's values are for the same charges, from its own valence band, and may lie outside its own gap. They're left out where no such state was obtained in it, or its lowest isn't counted. A state isn't counted if a carrier has over 30% of its weight spread on the far half of the atoms, so shallow, hydrogen-like levels are missing, and such a donor or acceptor shows as charged across the gap. Nor is one in which the host breaks down at an extreme charge, by joining its anions with more holes than the parts bring or by further atoms leaving their sites, though most that have a milder charge's shape do count, as do most pairs with v_O at +2. Such states weren't searched in full. A state's energy is its cell's less the perfect cell's, with its electrons exchanged at the valence band's top and no reservoir for its atoms. Its nearest atoms are in Å from its middle. An atom's moment is the spin in its share of the cell, which can be a neighbour's dangling bond's. A small v is a vacancy.", "notes_with_values_in_HSE06_unless_they_name_another_method": [], "band_gap_eV": {"HSE06": 0.63, "r2SCAN": 0.29}, "binding_energies": {"at_fixed_charge": [{"reaction": "Be_Ga(-1) + v_As(+1) + 2 h⁺ → Be_Ga–v_As(+2)", "binding_eV": {"HSE06": 0.68}}, {"reaction": "Be_Ga(-1) + v_As(+1) → Be_Ga–v_As(0)", "binding_eV": {"HSE06": 0.59, "r2SCAN": 0.6, "r2SCAN_in_the_large_cell": 0.6}}], "by_fermi_level_in_HSE06": [{"fermi_level": "the valence band's top", "reaction": "Be_Ga(-1) + v_As(+1) → Be_Ga–v_As(+2) + 2 e⁻", "binding_eV": {"HSE06": 0.68}}, {"fermi_level": "mid-gap", "reaction": "Be_Ga(-1) + v_As(+1) → Be_Ga–v_As(0)", "binding_eV": {"HSE06": 0.59}}, {"fermi_level": "the conduction band's bottom", "reaction": "Be_Ga(-1) + v_As(+1) → Be_Ga–v_As(0)", "binding_eV": {"HSE06": 0.59}}], "between_neutral_defects_in_HSE06": {"binding_eV": {"HSE06": 1.22}, "with_their_carriers_in_the_crystal": ["Be_Ga(-1)", "v_As(+1)"]}}, "stable_charges_in_HSE06": [2, 0], "charge_transition_levels": [{"transition": "(+2/0)", "above_valence_band_eV": {"HSE06": 0.05, "r2SCAN": -0.21, "r2SCAN_in_the_large_cell": -0.21}, "below_conduction_band_in_HSE06_eV": 0.58}], "levels_of_metastable_charges_between": [{"transition": "(+2/+1)", "above_valence_band_eV": {"HSE06": 0.35, "r2SCAN": 0.03}, "below_conduction_band_in_HSE06_eV": 0.28}], "parts_alone": {"Be_Ga": {"stable_charges_in_HSE06": [-1], "charge_transition_levels": []}, "v_As": {"stable_charges_in_HSE06": [1], "charge_transition_levels": []}}, "states": [{"method": "HSE06, with r²SCAN's change to the finer mesh in its energy", "charge": 2, "stable_for_fermi_levels_eV": [0.0, 0.05], "net_spin_μB": 0, "structure": "One Be lies 0.63 Å from a 4-fold site of Ga, with 3 As at 2.21 to 2.23 Å. A 4-fold site of As is empty, 3.12 Å from the Be.", "energy_eV": {"HSE06": 8550.263}, "of_which_Kumagai_Oba_correction_eV": 0.149, "nearest_atoms": ["Be 1.31 0.00 0.85", "As 2.82 0.01 -0.76", "As 0.78 -1.94 1.80", "As 0.78 1.94 1.80", "Ga -3.91 0.00 0.85", "In -1.30 2.48 -2.76", "In -1.30 -2.48 -2.76", "Ga 4.95 0.00 0.51", "In 2.83 -2.07 3.46"]}, {"method": "HSE06, with r²SCAN's change to the finer mesh in its energy", "charge": 1, "stable_for_fermi_levels_eV": null, "net_spin_μB": 1, "structure": "One Be lies 0.62 Å from a 4-fold site of Ga, with 3 As at 2.22 to 2.23 Å. A 4-fold site of As is empty, 3.10 Å from the Be. Its largest moments, in μB, are 0.27 on In and 0.27 on In.", "energy_eV": {"HSE06": 8550.61}, "of_which_Kumagai_Oba_correction_eV": -0.008}, {"method": "HSE06, with r²SCAN's change to the finer mesh in its energy", "charge": 0, "stable_for_fermi_levels_eV": [0.05, 0.63], "net_spin_μB": 0, "structure": "One Be lies 0.61 Å from a 4-fold site of Ga, with 3 As at 2.22 to 2.23 Å. A 4-fold site of As is empty, 3.09 Å from the Be. Of the host's other atoms, these have drawn together: In–In from 4.15 to 3.04 Å.", "energy_eV": {"HSE06": 8550.359}, "of_which_Kumagai_Oba_correction_eV": 0, "nearest_atoms": ["Be 0.00 -1.30 -0.84", "In -1.52 1.31 2.33", "In 1.52 1.31 2.33", "As 0.00 -2.83 0.76", "As -1.94 -0.80 -1.82", "As 1.94 -0.80 -1.82", "Ga 0.00 3.83 -0.78", "Ga 0.00 -4.95 -0.51"]}, {"method": "HSE06, with r²SCAN's change to the finer mesh in its energy", "charge": -1, "stable_for_fermi_levels_eV": null, "net_spin_μB": 1, "structure": "One Be lies 0.60 Å from a 4-fold site of Ga, with 3 As at 2.22 to 2.23 Å. A 4-fold site of As is empty, 3.08 Å from the Be. Of the host's other atoms, these have drawn together: In–In from 4.15 to 3.00 Å. Its largest moments, in μB, are 0.39 on Ga.", "energy_eV": {"HSE06": 8551.494}, "of_which_Kumagai_Oba_correction_eV": 0.161}], "search": {"charges_tried": [-2, -1, 0, 1, 2, 3, 4], "r2SCAN_relaxations_in_the_small_cell": 300, "r2SCAN_relaxations_in_the_main_cell": 64, "HSE06_relaxations": 8}, "host_crystal": {"lattice": "relaxed in r²SCAN", "primitive_cell_Å": ["4.1527 0.0000 0.0000", "0.0000 4.1527 0.0000", "0.0000 0.0000 5.9236"], "atoms_Å": ["In 0.0000 0.0000 0.0000", "Ga 2.0764 2.0764 2.9618", "As 0.0000 2.0764 1.5987", "As 2.0764 0.0000 4.3249"], "static_permittivity_in_r2SCAN_xx_yy_zz": [13.7, 13.7, 13.3], "supercells": {"small": {"atoms": 64, "nearest_image_Å": 11.7}, "main": {"atoms": 216, "nearest_image_Å": 17.6, "matrix": [[3, -3, 0], [3, 3, 0], [0, 0, 3]], "k_point": [0.23, -0.23, -0.25]}, "large": {"atoms": 408, "nearest_image_Å": 24.2}}}, "run_times": ["search of many r²SCAN relaxations, four at a time, in the small cell, 12 runs (63 to 64 atoms): 943 to 3,716 s each on 16 vCPUs (AMD EPYC).", "r²SCAN relaxation, in the main cell, 67 runs: 7 to 20 s each on one H100.", "HSE06 band edges, in the primitive cell (4 atoms): 13 s on 32 vCPUs (AMD EPYC).", "r²SCAN band edges, in the primitive cell, 2 runs (4 atoms): 5 to 14 s each on 32 vCPUs (AMD EPYC).", "HSE06 relaxation, in the main cell, 9 runs: 20 to 51 s each on one H100.", "r²SCAN single point, in the main cell on 2×2×2 k-points, 12 runs: 12 to 24 s each on one H100.", "r²SCAN single point, in the main cell, 4 runs: 6 to 9 s each on one H100.", "r²SCAN relaxation, in the large cell, 3 runs: 15 to 19 s each on one H100."]}